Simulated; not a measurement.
{"property": "segregation of a dopant, solute or vacancy to a planar fault", "host": "Ru", "host_structure": "fcc", "fault": "coherent twin boundary on (1 1 1)", "guest": "Co on a site of Ru", "series": ["Guests on sites of Ru at the coherent twin boundary on (1 1 1) in fcc Ru"], "definition": "A segregation energy is that of the cell with the guest at a site, less that with it at the reference, 8.7 Å from the fault's middle. A negative one means that the fault binds the guest.", "method": "r²SCAN, with plane waves and PAW, in a fixed periodic cell of 192 sites, in which the faults lie 17 Å apart and the guest 9.3 Å from its images. The learned potential PET-MAD, which knows no charge, relaxed 15 starts, with the guest or its neighbours pushed off each site. r²SCAN relaxed every atom, from each ideal site, keeping each start's symmetry. The plane waves faded out smoothly about a cutoff of 510 eV, with Gaussian smearing of 0.2 eV, and energies are taken to zero width. It was relaxed on 4×4×1 k-points, and its energy is on 7×7×2. The DFT code's search for lower electronic states ran on each final structure, on the coarser mesh, and included magnetic ones. PBEsol and RPBE repeated the main sites as single points on r²SCAN's structures, at 390 and 390 eV. The structures were scaled by 0.996 for PBEsol and 1.012 for RPBE, which brings the pure host to that functional's own volume. There is no spin–orbit coupling, and no vibration or temperature. Neighbours are listed out to 3.27 Å, or to 1.22 times the nearest one's distance if that is more.", "known_errors": "No segregation energy has been checked directly. The changes that they imply in an intrinsic fault's energy missed their check against four measured alloys of Cu and Ag, with 5 to 10% of solute: all fell, as measured, but the median error was 75% (8 mJ/m²), and the three of Cu fell too far. Wider or longer cells, or denser k-meshes, moved the energies of ten substitutional solutes in nonmagnetic elemental metals by 0.005 eV (5%) on average, and at most by 0.02. Larger cells weren't tried in compounds. A search with three times the starts and no symmetry changed one of 13 cases drawn at random, none of them an interstitial, by over 0.01 eV. That was Ni in TiN, by 0.06, which can leave its site in several directions. A metal's expansion is an estimate, corrected by the finer mesh's stress and a guessed stiffness, and can differ by 0.05 Å from its relaxed structure's.", "doubts": ["Some of these results are doubtful; see the notes after them."], "segregation_energy_on_the_site_nearest_the_fault's_middle_eV": {"r2SCAN": 0.01, "PBEsol": -0.004, "RPBE": 0.017}, "agreement": "A method is within 0.01 of zero, so the sign is unsure. They span 0.021, or 203% of their mean size.", "lowest_site_near_the_fault": {"height_ang": -4.36, "segregation_energy_eV": {"r2SCAN": -0.053, "PBEsol": -0.025, "RPBE": -0.027}}, "sites": [{"height_ang": 0.0, "segregation_energy_eV": {"r2SCAN": 0.01, "PBEsol": -0.004, "RPBE": 0.017}, "r2SCAN": {"without_the_guest": {"stacking": "hexagonal", "neighbours_ang": "6 Ru at 2.638, 6 Ru at 2.677", "bader_charge_e": 0.01}, "neighbours_ang": "6 Ru at 2.641, 6 Ru at 2.657", "move_off_the_site_ang": 0.0, "bader_charge_e": 0.2, "moment_muB": 1.63, "segregation_on_the_coarser_mesh_eV": 0.037}}, {"height_ang": -2.14, "segregation_energy_eV": {"r2SCAN": 0.024, "PBEsol": 0.021, "RPBE": 0.027}, "r2SCAN": {"without_the_guest": {"stacking": "cubic", "neighbours_ang": "3 Ru at 2.638, 6 Ru at 2.677, 3 Ru at 2.709", "bader_charge_e": 0.0}, "neighbours_ang": "3 Ru at 2.621, 6 Ru at 2.676, 3 Ru at 2.685", "move_off_the_site_ang": 0.01, "bader_charge_e": 0.21, "moment_muB": 1.68, "segregation_on_the_coarser_mesh_eV": 0.039}}, {"height_ang": -4.36, "segregation_energy_eV": {"r2SCAN": -0.053, "PBEsol": -0.025, "RPBE": -0.027}, "r2SCAN": {"without_the_guest": {"stacking": "cubic", "neighbours_ang": "3 Ru at 2.661, 6 Ru at 2.677, 3 Ru at 2.709", "bader_charge_e": -0.01}, "neighbours_ang": "3 Ru at 2.659, 6 Ru at 2.675, 3 Ru at 2.699", "move_off_the_site_ang": 0.01, "bader_charge_e": 0.23, "moment_muB": 1.8, "segregation_on_the_coarser_mesh_eV": -0.041}}, {"height_ang": -6.53, "segregation_energy_eV": {"r2SCAN": 0.013}, "r2SCAN": {"without_the_guest": {"stacking": "cubic", "neighbours_ang": "3 Ru at 2.661, 6 Ru at 2.677, 3 Ru at 2.682", "bader_charge_e": 0.01}, "neighbours_ang": "3 Ru at 2.644, 3 Ru at 2.665, 6 Ru at 2.672", "move_off_the_site_ang": 0.0, "bader_charge_e": 0.21, "moment_muB": 1.66, "segregation_on_the_coarser_mesh_eV": 0.014}}, {"height_ang": -8.72, "role": "the reference", "stands_at_eV": 0.0, "r2SCAN": {"without_the_guest": {"stacking": "cubic", "neighbours_ang": "6 Ru at 2.677, 6 Ru at 2.682", "bader_charge_e": 0.0}, "neighbours_ang": "12 Ru at 2.671", "move_off_the_site_ang": 0.0, "bader_charge_e": 0.21, "moment_muB": 1.73}}], "change_in_the_fault's_energy_for_each_percent_of_those_sites_mJ_per_m2": {"about": "It's an estimate for dilute guests spread at random, with no segregation. One part sums the energies on the 5 atomic planes of Ru nearest the fault, and is uncertain by about 1.7, from the reference alone. The other is from the fault's own stress, as each per cent changes the lattice by −0.051%, taken as alike along all axes.", "r2SCAN": 0.7, "its_parts": {"from_the_sites": -1.3, "from_the_lattice": 2.0}}, "relaxation_volume_at_the_reference_from_the_cell's_pressure_r2SCAN_ang3": -2.1, "clean_fault_r2SCAN": {"energy_mJ_per_m2": -252, "expansion_along_the_normal_ang": -0.04, "volume_for_each_site_ang3": 13.53}, "perfect_crystal_r2SCAN": {"space_group": "Fm-3m (225)", "unstrained_cell_to_which_the_indices_refer": {"a_ang": 3.786, "b_ang": 3.786, "c_ang": 3.786, "alpha": 90.0, "beta": 90.0, "gamma": 90.0}, "bulk_modulus_at_fixed_shape_and_sites_GPa": 332}, "structures_r2SCAN": {"about": "The atoms are those nearest the guest, in Å from it, with z along the fault's normal.", "cell_ang": [[8.031, -4.636, 0.0], [0.0, 9.273, 0.0], [0.0, 0.0, 34.883]], "at_a_height_of_0.0_ang": ["Co 0.000 0.000 0.000", "Ru -1.334 0.770 -2.145", "Ru -1.334 0.770 2.145", "Ru 0.000 -1.541 -2.145", "Ru 0.000 -1.541 2.145", "Ru 1.334 0.770 -2.145", "Ru 1.334 0.770 2.145", "Ru 1.326 2.302 0.000", "Ru 2.657 -0.003 0.000", "Ru -1.330 -2.299 0.000", "Ru 1.330 -2.299 0.000", "Ru -2.657 -0.003 0.000", "Ru -1.326 2.302 0.000", "Ru -2.675 -1.545 -2.134", "Ru -2.675 -1.545 2.134", "Ru 2.675 -1.545 -2.134", "Ru 2.675 -1.545 2.134", "Ru 0.000 3.089 -2.134", "Ru 0.000 3.089 2.134", "Ru 4.014 0.771 -2.131", "Ru 4.014 0.771 2.131", "Ru -2.675 3.091 -2.131", "Ru -2.675 3.091 2.131", "Ru -1.339 -3.862 -2.131", "Ru -1.339 -3.862 2.131", "Ru 1.339 -3.862 -2.131", "Ru 1.339 -3.862 2.131", "Ru 2.675 3.091 -2.131", "Ru 2.675 3.091 2.131", "Ru -4.014 0.771 -2.131"], "at_the_reference": ["Co 0.000 0.000 0.000", "Ru 1.334 0.770 -2.181", "Ru -1.334 -0.770 2.181", "Ru 1.334 -0.770 2.181", "Ru 0.000 -1.540 -2.181", "Ru 0.000 1.540 2.181", "Ru -1.334 0.770 -2.181", "Ru 1.336 2.314 0.000", "Ru 2.672 0.000 0.000", "Ru -1.336 -2.314 0.000", "Ru 1.336 -2.314 0.000", "Ru -2.672 0.000 0.000", "Ru -1.336 2.314 0.000", "Ru 2.673 1.543 2.186", "Ru -2.673 -1.543 -2.186", "Ru 0.000 -3.087 2.186", "Ru 2.673 -1.543 -2.186", "Ru -2.673 1.543 2.186", "Ru 0.000 3.087 -2.186", "Ru 1.337 0.772 4.355", "Ru -1.337 -0.772 -4.355", "Ru 0.000 -1.544 4.355", "Ru 1.337 -0.772 -4.355", "Ru -1.337 0.772 4.355", "Ru 0.000 1.544 -4.355", "Ru 4.015 2.318 0.000", "Ru 0.000 4.636 0.000", "Ru 4.015 -2.318 0.000", "Ru 2.675 -3.093 2.191", "Ru 1.341 -3.863 -2.191"]}, "notes_on_the_results": {"doubts": ["In PBEsol the largest moments at the main sites are 0, 0, 0 and 0 μB, unlike r²SCAN's, so its energies are of another magnetic state.", "In RPBE the largest moments at the main sites are 0.83, 0.77, 0.81 and 0.96 μB, unlike r²SCAN's, so its energies are of another magnetic state."]}, "run_times": ["r²SCAN relaxation of the perfect crystal, in the DFT code (1 atoms): 14 s on 8 vCPUs (AMD EPYC).", "r²SCAN relaxation of a fault, with single points of it and of the perfect crystal, in the DFT code (16 atoms): 452 s on 16 vCPUs (AMD EPYC).", "a search of a guest's sites and forms on the learned potential PET-MAD (192 atoms): 93 s on 16 vCPUs (AMD EPYC).", "r²SCAN runs of the wide cell without a guest, in the DFT code, 2 runs (192 atoms): 278 to 582 s each on 16 vCPUs (AMD EPYC, AMD EPYC 9755).", "r²SCAN relaxation and single point of a guest at one site, in the DFT code, 4 runs (192 atoms): 2,172 to 5,144 s each on 32 vCPUs (AMD EPYC, AMD EPYC 9755, Intel Xeon).", "r²SCAN relaxation and single point of a guest at one site, in the DFT code (192 atoms): 5,818 s on 16 vCPUs (Intel Xeon).", "PBEsol search for the perfect crystal's volume, in the DFT code (1 atoms): 8 s on 8 vCPUs (AMD EPYC).", "PBEsol single points on r²SCAN's structures, in the DFT code (192 atoms): 1,622 s on 16 vCPUs (Intel Xeon).", "PBEsol single points on r²SCAN's structures, in the DFT code, 3 runs (192 atoms): 43 to 65 s each on one H100.", "RPBE search for the perfect crystal's volume, in the DFT code (1 atoms): 7 s on 8 vCPUs (AMD EPYC).", "RPBE single points on r²SCAN's structures, in the DFT code, 2 runs (192 atoms): 1,340 to 1,915 s each on 16 vCPUs (AMD EPYC, AMD EPYC 9755).", "RPBE single points on r²SCAN's structures, in the DFT code, 2 runs (192 atoms): 57 to 63 s each on one H100."]}